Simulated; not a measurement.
{"series": "O going under Ru(10-11)", "what_changes": "the coverage", "about": "These values are gathered from the members' own records, and the series may have further members that aren't given here. A pair of members is compared in the methods that have both. The methods disagree on it if two put it in opposite orders, each by more than any stated margin, and it's otherwise too close to tell if one is within that margin. Signs are counted likewise. A percentage is null where the mean size is within the margin. Agreement between methods doesn't show that they're right.", "quantities": [{"quantity": "the shallow state's energy over that on the face, in eV", "methods_and_checks": ["Plane-wave PAW DFT in VASP 6.6.1, with its usual datasets at 450 eV. rev-vdW-DF2 made the structures, from the proposals of the learned potential PET-MAD. RPBE, BEEF-vdW and r²SCAN+rVV10 are single points on those, with all lengths scaled to each one's own lattice. The face is an ideal one, in a small cell with no other defect, and energies are electronic unless they say otherwise. The shallow zone is the first 2 to 3 Å under the face, and the deep one the next as many. The values are for one atom going under, while any others stay on the face. Our check against measurements, mostly quoted ones, had only lone atoms in pure metals, with no halogen and only two on a lattice site. It added the interstitials' zero-point energies. For the deepest H's energy against the enthalpy of solution in the bulk, in 14 cases (H), rev-vdW-DF2 was off by a mean 0.11 eV (24% of their mean size), and by 21% in the changes between them, which met our mark. The first figure is 42% in RPBE, 52% in BEEF-vdW and 23% in r²SCAN+rVV10. For the face's state against the deepest, beside the enthalpy of segregation, in 15 cases (C, S, Si and H), rev-vdW-DF2 was off by a mean 0.29 eV (23% of their mean size), and by 56% in the changes between them, which missed our mark. The first figure is 25% in RPBE, 25% in BEEF-vdW and 30% in r²SCAN+rVV10. Those on a lattice site were off by 0.70 eV (50%) and 0.75 eV (79%), against measurements that we had marked beforehand as weak. For the barriers against measured ones, most of which are of diffusion in the bulk and were set beside the inner hop's, in 15 cases (C, H, N and O), rev-vdW-DF2 was off by a mean 0.24 eV (18% of their mean size), and by 34% in the changes between them, which missed our mark. The first figure is 17% in RPBE, 19% in BEEF-vdW and 19% in r²SCAN+rVV10."], "members": [{"member": "1.5 on each nm²", "rev-vdW-DF2": 3.13, "RPBE": 3.22, "BEEF-vdW": 3.09, "r²SCAN+rVV10": 3.16}, {"member": "4.5 on each nm²", "rev-vdW-DF2": 2.7, "RPBE": 2.79, "BEEF-vdW": 2.66, "r²SCAN+rVV10": 2.69}, {"member": "10.6 on each nm²", "note": "The shallow state has one of the film's atoms 1.4 Å off its site, so its energy includes that rearrangement.", "rev-vdW-DF2": 2.25, "RPBE": 2.21, "BEEF-vdW": 2.1, "r²SCAN+rVV10": 2.23}, {"member": "15.1 on each nm²", "note": "The top before the shallow state may be too high, as another route couldn't be settled in DFT. Its proposed saddle didn't converge. ", "BEEF-vdW": 1.0, "r²SCAN+rVV10": 0.8}]}, {"quantity": "the deep state's energy over that on the face, in eV", "methods_and_checks": ["Plane-wave PAW DFT in VASP 6.6.1, with its usual datasets at 450 eV. rev-vdW-DF2 made the structures, from the proposals of the learned potential PET-MAD. RPBE, BEEF-vdW and r²SCAN+rVV10 are single points on those, with all lengths scaled to each one's own lattice. The face is an ideal one, in a small cell with no other defect, and energies are electronic unless they say otherwise. The shallow zone is the first 2 to 3 Å under the face, and the deep one the next as many. The values are for one atom going under, while any others stay on the face. Our check against measurements, mostly quoted ones, had only lone atoms in pure metals, with no halogen and only two on a lattice site. It added the interstitials' zero-point energies. For the deepest H's energy against the enthalpy of solution in the bulk, in 14 cases (H), rev-vdW-DF2 was off by a mean 0.11 eV (24% of their mean size), and by 21% in the changes between them, which met our mark. The first figure is 42% in RPBE, 52% in BEEF-vdW and 23% in r²SCAN+rVV10. For the face's state against the deepest, beside the enthalpy of segregation, in 15 cases (C, S, Si and H), rev-vdW-DF2 was off by a mean 0.29 eV (23% of their mean size), and by 56% in the changes between them, which missed our mark. The first figure is 25% in RPBE, 25% in BEEF-vdW and 30% in r²SCAN+rVV10. Those on a lattice site were off by 0.70 eV (50%) and 0.75 eV (79%), against measurements that we had marked beforehand as weak. For the barriers against measured ones, most of which are of diffusion in the bulk and were set beside the inner hop's, in 15 cases (C, H, N and O), rev-vdW-DF2 was off by a mean 0.24 eV (18% of their mean size), and by 34% in the changes between them, which missed our mark. The first figure is 17% in RPBE, 19% in BEEF-vdW and 19% in r²SCAN+rVV10."], "members": [{"member": "1.5 on each nm²", "rev-vdW-DF2": 4.05, "RPBE": 4.1, "BEEF-vdW": 4.02, "r²SCAN+rVV10": 4.1}, {"member": "4.5 on each nm²", "rev-vdW-DF2": 3.86, "RPBE": 3.9, "BEEF-vdW": 3.82, "r²SCAN+rVV10": 3.9}, {"member": "10.6 on each nm²", "note": "The shallow state has one of the film's atoms 1.4 Å off its site, so its energy includes that rearrangement.", "rev-vdW-DF2": 2.8, "RPBE": 2.75, "BEEF-vdW": 2.75, "r²SCAN+rVV10": 2.85}, {"member": "15.1 on each nm²", "note": "The top before the shallow state may be too high, as another route couldn't be settled in DFT. Its proposed saddle didn't converge. ", "rev-vdW-DF2": 2.32, "RPBE": 2.32, "BEEF-vdW": 2.22, "r²SCAN+rVV10": 2.23}], "agreement": {"margin": 0.05, "all methods": {"on_each_member's_sign": {"agree": 4, "disagree": 0}, "on_each_pair's_order": {"agree": 6, "disagree": 0}}, "RPBE against rev-vdW-DF2": {"on_each_member's_sign": {"agree": 4, "disagree": 0}, "on_each_pair's_order": {"agree": 6, "disagree": 0}, "mean_difference": 0.01, "mean_absolute_difference_in_changes_between_members_as_percent_of_their_mean_size": 5.4}, "BEEF-vdW against rev-vdW-DF2": {"on_each_member's_sign": {"agree": 4, "disagree": 0}, "on_each_pair's_order": {"agree": 6, "disagree": 0}, "mean_difference": -0.055, "mean_absolute_difference_as_percent_of_the_mean_size": 1.7, "mean_absolute_difference_in_changes_between_members_as_percent_of_their_mean_size": 3.5}, "r²SCAN+rVV10 against rev-vdW-DF2": {"on_each_member's_sign": {"agree": 4, "disagree": 0}, "on_each_pair's_order": {"agree": 6, "disagree": 0}, "mean_difference": 0.0125, "mean_absolute_difference_as_percent_of_the_mean_size": 1.8, "mean_absolute_difference_in_changes_between_members_as_percent_of_their_mean_size": 6.9}}}, {"quantity": "the barrier from the face to the shallow state, in eV", "methods_and_checks": ["Plane-wave PAW DFT in VASP 6.6.1, with its usual datasets at 450 eV. rev-vdW-DF2 made the structures, from the proposals of the learned potential PET-MAD. RPBE, BEEF-vdW and r²SCAN+rVV10 are single points on those, with all lengths scaled to each one's own lattice. The face is an ideal one, in a small cell with no other defect, and energies are electronic unless they say otherwise. The shallow zone is the first 2 to 3 Å under the face, and the deep one the next as many. The values are for one atom going under, while any others stay on the face. Our check against measurements, mostly quoted ones, had only lone atoms in pure metals, with no halogen and only two on a lattice site. It added the interstitials' zero-point energies. For the deepest H's energy against the enthalpy of solution in the bulk, in 14 cases (H), rev-vdW-DF2 was off by a mean 0.11 eV (24% of their mean size), and by 21% in the changes between them, which met our mark. The first figure is 42% in RPBE, 52% in BEEF-vdW and 23% in r²SCAN+rVV10. For the face's state against the deepest, beside the enthalpy of segregation, in 15 cases (C, S, Si and H), rev-vdW-DF2 was off by a mean 0.29 eV (23% of their mean size), and by 56% in the changes between them, which missed our mark. The first figure is 25% in RPBE, 25% in BEEF-vdW and 30% in r²SCAN+rVV10. Those on a lattice site were off by 0.70 eV (50%) and 0.75 eV (79%), against measurements that we had marked beforehand as weak. For the barriers against measured ones, most of which are of diffusion in the bulk and were set beside the inner hop's, in 15 cases (C, H, N and O), rev-vdW-DF2 was off by a mean 0.24 eV (18% of their mean size), and by 34% in the changes between them, which missed our mark. The first figure is 17% in RPBE, 19% in BEEF-vdW and 19% in r²SCAN+rVV10."], "members": [{"member": "1.5 on each nm²", "rev-vdW-DF2": 3.21, "RPBE": 3.28, "BEEF-vdW": 3.11, "r²SCAN+rVV10": 3.23}, {"member": "4.5 on each nm²", "rev-vdW-DF2": 3.06, "RPBE": 3.08, "BEEF-vdW": 2.95, "r²SCAN+rVV10": 3.08}, {"member": "10.6 on each nm²", "note": "The shallow state has one of the film's atoms 1.4 Å off its site, so its energy includes that rearrangement.", "rev-vdW-DF2": 2.61, "RPBE": 2.53, "BEEF-vdW": 2.4, "r²SCAN+rVV10": 2.61}, {"member": "15.1 on each nm²", "note": "The top before the shallow state may be too high, as another route couldn't be settled in DFT. Its proposed saddle didn't converge. ", "rev-vdW-DF2": 2.39, "RPBE": 2.42, "BEEF-vdW": 2.22, "r²SCAN+rVV10": 2.15}], "agreement": {"margin": 0.05, "all methods": {"on_each_member's_sign": {"agree": 4, "disagree": 0}, "on_each_pair's_order": {"agree": 6, "disagree": 0}}, "RPBE against rev-vdW-DF2": {"on_each_member's_sign": {"agree": 4, "disagree": 0}, "on_each_pair's_order": {"agree": 6, "disagree": 0}, "mean_difference": 0.01, "mean_absolute_difference_as_percent_of_the_mean_size": 1.8, "mean_absolute_difference_in_changes_between_members_as_percent_of_their_mean_size": 15.8}, "BEEF-vdW against rev-vdW-DF2": {"on_each_member's_sign": {"agree": 4, "disagree": 0}, "on_each_pair's_order": {"agree": 6, "disagree": 0}, "mean_difference": -0.147, "mean_absolute_difference_as_percent_of_the_mean_size": 5.2, "mean_absolute_difference_in_changes_between_members_as_percent_of_their_mean_size": 13.4}, "r²SCAN+rVV10 against rev-vdW-DF2": {"on_each_member's_sign": {"agree": 4, "disagree": 0}, "on_each_pair's_order": {"agree": 6, "disagree": 0}, "mean_difference": -0.05, "mean_absolute_difference_as_percent_of_the_mean_size": 2.5, "mean_absolute_difference_in_changes_between_members_as_percent_of_their_mean_size": 27.5}}}, {"quantity": "the barrier from the shallow state to the deep state, in eV", "methods_and_checks": ["Plane-wave PAW DFT in VASP 6.6.1, with its usual datasets at 450 eV. rev-vdW-DF2 made the structures, from the proposals of the learned potential PET-MAD. RPBE, BEEF-vdW and r²SCAN+rVV10 are single points on those, with all lengths scaled to each one's own lattice. The face is an ideal one, in a small cell with no other defect, and energies are electronic unless they say otherwise. The shallow zone is the first 2 to 3 Å under the face, and the deep one the next as many. The values are for one atom going under, while any others stay on the face. Our check against measurements, mostly quoted ones, had only lone atoms in pure metals, with no halogen and only two on a lattice site. It added the interstitials' zero-point energies. For the deepest H's energy against the enthalpy of solution in the bulk, in 14 cases (H), rev-vdW-DF2 was off by a mean 0.11 eV (24% of their mean size), and by 21% in the changes between them, which met our mark. The first figure is 42% in RPBE, 52% in BEEF-vdW and 23% in r²SCAN+rVV10. For the face's state against the deepest, beside the enthalpy of segregation, in 15 cases (C, S, Si and H), rev-vdW-DF2 was off by a mean 0.29 eV (23% of their mean size), and by 56% in the changes between them, which missed our mark. The first figure is 25% in RPBE, 25% in BEEF-vdW and 30% in r²SCAN+rVV10. Those on a lattice site were off by 0.70 eV (50%) and 0.75 eV (79%), against measurements that we had marked beforehand as weak. For the barriers against measured ones, most of which are of diffusion in the bulk and were set beside the inner hop's, in 15 cases (C, H, N and O), rev-vdW-DF2 was off by a mean 0.24 eV (18% of their mean size), and by 34% in the changes between them, which missed our mark. The first figure is 17% in RPBE, 19% in BEEF-vdW and 19% in r²SCAN+rVV10."], "members": [{"member": "1.5 on each nm²", "rev-vdW-DF2": 2.26, "RPBE": 2.18, "BEEF-vdW": 2.15, "r²SCAN+rVV10": 2.38}, {"member": "4.5 on each nm²", "rev-vdW-DF2": 2.63, "RPBE": 2.55, "BEEF-vdW": 2.53, "r²SCAN+rVV10": 2.78}, {"member": "10.6 on each nm²", "note": "The shallow state has one of the film's atoms 1.4 Å off its site, so its energy includes that rearrangement.", "rev-vdW-DF2": 2.0, "RPBE": 1.95, "BEEF-vdW": 2.0, "r²SCAN+rVV10": 2.19}, {"member": "15.1 on each nm²", "note": "The top before the shallow state may be too high, as another route couldn't be settled in DFT. Its proposed saddle didn't converge. ", "rev-vdW-DF2": 2.3, "RPBE": 2.14, "BEEF-vdW": 2.16, "r²SCAN+rVV10": 2.43}], "agreement": {"margin": 0.05, "all methods": {"on_each_member's_sign": {"agree": 4, "disagree": 0}, "on_each_pair's_order": {"agree": 5, "disagree": 0, "too_close_to_tell": 1}}, "RPBE against rev-vdW-DF2": {"on_each_member's_sign": {"agree": 4, "disagree": 0}, "on_each_pair's_order": {"agree": 5, "disagree": 0, "too_close_to_tell": 1}, "mean_difference": -0.0925, "mean_absolute_difference_as_percent_of_the_mean_size": 4.0, "mean_absolute_difference_in_changes_between_members_as_percent_of_their_mean_size": 17.1}, "BEEF-vdW against rev-vdW-DF2": {"on_each_member's_sign": {"agree": 4, "disagree": 0}, "on_each_pair's_order": {"agree": 5, "disagree": 0, "too_close_to_tell": 1}, "mean_difference": -0.0875, "mean_absolute_difference_as_percent_of_the_mean_size": 3.8, "mean_absolute_difference_in_changes_between_members_as_percent_of_their_mean_size": 22.3}, "r²SCAN+rVV10 against rev-vdW-DF2": {"on_each_member's_sign": {"agree": 4, "disagree": 0}, "on_each_pair's_order": {"agree": 5, "disagree": 0, "too_close_to_tell": 1}, "mean_difference": 0.148, "mean_absolute_difference_as_percent_of_the_mean_size": 6.4, "mean_absolute_difference_in_changes_between_members_as_percent_of_their_mean_size": 11.9}}}]}